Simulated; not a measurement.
{"formula": "TaMo2B4", "space_group": "Immm", "property": "orbital make-up of the electronic states", "method": {"name": "r²SCAN, with Löwdin's projections of the states", "program": "our DFT code", "known_error": "In our tests on 61 crystals, our DFT code and VASP agreed within 0.05 eV on a centre and 1 point on a share nine times in ten, but another choice of orbitals often changes a share by 10 to 60% of itself, and typically moves a centre by 0.1 eV, or by 0.3 for an early metal's d and 0.7 for a metal's p."}, "notes": ["Our DFT code projects the states on free atoms' orbitals, made orthogonal by Löwdin's method, and our own script averages over energy, so counts and shares are approximate.", "A shell's centre is the mean energy of the middle 80% of its filled states, over all its element's atoms, and its marks are the means around their 10% and 90% points. Its count includes its share of the bonds, so a formally empty shell has one too.", "Energies are from the Fermi level, and states are counted down to −17 eV. A shell may have gaps between its marks, so its centre is a mean and needn't be a level. Weight in a distant band can pull a mark far out, and the centre too.", "Densities of states are of both spins, and are converged to about 5%, except beside narrow peaks and in dips. Those at the Fermi level are averaged over about 0.1 eV, so beside a steep edge they take in its tail.", "The rest of the states lies in shells that aren't named, such as most elements' outer s, or in no orbital, as between the atoms. Most metals' empty p shells aren't projected on, so their neighbours' counts and shares take in part of that weight.", "These states are calculated without spin–orbit coupling, which would split Ta 5d."], "structure": {"cell": {"a": 3.086, "b": 3.192, "c": 13.914}, "sites": [["Ta", "2a", 0, 0, 0], ["Mo", "4j", 0.5, 0, 0.1853], ["B", "4i", 0, 0, 0.4344], ["B", "4j", 0.5, 0, 0.3658]], "relaxed_in": "r²SCAN", "starting_structure": "a calculated one, made by putting other elements into a structure from the Materials Project or the Crystallography Open Database and relaxing it with the learned potential PET-OMat"}, "values": {"filled_shells": {"Ta 5d": {"electrons_per_atom": 3.9, "centre_eV": -4.87, "lower_mark_eV": -10.6, "upper_mark_eV": -1.0}, "Mo 4d": {"electrons_per_atom": 5.1, "centre_eV": -3.8, "lower_mark_eV": -7.7, "upper_mark_eV": -0.7}, "B 2p": {"electrons_per_atom": 2.5, "centre_eV": -5.98, "lower_mark_eV": -10.5, "upper_mark_eV": -3.0}}, "states_at_the_fermi_level_per_eV_per_atom": 0.33, "mean_states_per_eV_per_atom_in_ranges_from_the_fermi_level": {"−1.5 to 0 eV": 0.29, "−0.3 to 0 eV": 0.31, "0 to 0.3 eV": 0.37, "0 to 1.5 eV": 0.46}, "shares_at_the_fermi_level_percent": {"Mo 4d": 67, "Ta 5d": 16, "B 2p": 14, "the rest": 4}, "states_at_the_fermi_level_per_eV_per_atom_of_its_element": {"Ta 5d": 0.37, "Mo 4d": 0.78, "B 2p": 0.081}}, "ground_state": {"method": "r²SCAN", "program": "our DFT code", "energy_above_hull_meV_per_atom": 17, "magnetic_order": "none"}, "notes_on_the_results": {"notes": ["Within 1.5 eV of the Fermi level the density of states, per eV and atom and averaged over about 0.1 eV, is highest (0.64) at +1.40 eV. Within 1.5 eV of the Fermi level it is lowest (0.14) at the lower end of that range."]}, "run_times": {"this_property": ["Our DFT code, r²SCAN single point with density of states (7 atoms, 12×12×12 k-mesh, 22×22×22 k-mesh for the density of states): 22 s on 16 vCPUs (AMD EPYC)."]}}